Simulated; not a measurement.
{"formula": "C12H8Hg2I4N6", "space_group": "P-1", "property": "surface energy and band edges", "of": {"face": "(1 1 1)", "termination": "I (out of C2N2I), with I at 1.30 Å, Hg at 1.56 Å, 2 H at 2.40 Å, H at 2.82 Å, C2N2 (out of C2N2I) at 3.27 Å and CN at 3.66 Å beneath it as cut"}, "method": {"name": "r²SCAN+rVV10 on a slab, with HSE06 for the band edges that are marked so", "program": "dft", "known_error": "In our tests on ten faces, ionisation energies were on average 0.4 eV off in HSE06 and 0.8 in r²SCAN, and up to 1.1 and 1.7 too low (MgO), and seven faces' affinities 0.3 and 0.4 eV off on average, and up to 0.9 and 1.2; the surface energy is untested."}, "notes": ["Layers, chains or molecules can stay where the learned potential left them, with forces under the limit, so the outer atoms' moves are unsure.", "The cut isn't flat, but goes round some atoms.", "The cut breaks 2.3 Hg–I (3.09 Å) bonds per nm², for the two new faces together.", "The slab is bare and stoichiometric. A learned potential (PET-OMat) chose its cut and starting positions, from which r²SCAN+rVV10 relaxed it, with its middle held. A reconstruction may have been missed.", "The remaining notes are on the crystal's structure and ground state.", "Without spin–orbit coupling, a narrow gap in r²SCAN+rVV10 of a compound of Sb, Te, Hg or Tl can be too wide as well as too narrow.", "With spin–orbit coupling a gap in r²SCAN+rVV10 is usually too narrow, so it needn't be nearer the real one than the gap without."], "structure": {"cell": {"a": 7.11, "b": 7.937, "c": 9.643, "alpha": 84.15, "beta": 77.32, "gamma": 67.41}, "sites": [["Hg", "2i", 0.2485, 0.0742, 0.1573], ["C", "2i", 0.0753, 0.6727, 0.2884], ["C", "2i", 0.1194, 0.5097, 0.2236], ["C", "2i", 0.1475, 0.6668, 0.412], ["C", "2i", 0.2608, 0.4987, 0.467], ["C", "2i", 0.2941, 0.3422, 0.3963], ["C", "2i", 0.4039, 0.1599, 0.4523], ["N", "2i", 0.2248, 0.348, 0.2766], ["N", "2i", 0.3614, 0.0205, 0.4183], ["N", "2i", 0.4595, 0.857, 0.466], ["H", "2i", -0.0133, 0.8006, 0.2411], ["H", "2i", 0.0677, 0.5091, 0.1259], ["H", "2i", 0.1167, 0.7907, 0.466], ["H", "2i", 0.3183, 0.4877, 0.564], ["I", "2i", 0.1678, 0.8016, 0.8265], ["I", "2i", 0.4248, 0.253, 0.8876]], "relaxed_in": "r²SCAN+rVV10", "starting_structure": "a measured one from the Crystallography Open Database", "slab": {"atoms": 96, "thickness_A": 17.0, "surface_cell": {"a": 8.38, "b": 10.65, "gamma": 76.0}}}, "values": {"surface_energy_J_per_m2": 0.2, "ionisation_energy_eV": 6.71, "electron_affinity_eV": 5.51, "ionisation_energy_hse06_eV": 7.06, "electron_affinity_hse06_eV": 5.08, "gap_at_face_eV": 1.2, "tensile_surface_stress_averaged_over_directions_N_per_m": 0.1, "outer_atoms_move_out_from_slab_middle_A": {"I": 0.03}}, "ground_state": {"method": "r²SCAN+rVV10", "program": "dft", "energy_above_hull_meV_per_atom": 293, "magnetic_order": "none"}, "notes_on_the_results": {"notes": ["The values leave out spin–orbit coupling, which takes the crystal's gap from 1.20 to 1.07 eV, and can move both band edges.", "Another cut of this face gives 0.18 J/m², as the mean of its two sides.", "The remaining notes are on the crystal's structure and ground state.", "Its volume ends 5% smaller than in the measured structure from which it began. The calculation leaves out thermal and zero-point expansion."]}, "run_times": {"this_property": ["The learned potential PET-OMat, first guess at the structure, which DFT may not use (32 atoms): 24 s on 4 vCPUs (AMD EPYC).", "The learned potential PET-OMat, screening and relaxations of candidate slabs, 3 runs (at most 128 atoms): from 5.5 min (1 face) to 28 min (15 faces) on 16 vCPUs (AMD EPYC), summing to 40 min.", "r²SCAN+rVV10 single point, 21 runs: from 7 s (32 atoms, 30 k-points) to 3.9 min (160 atoms, 12 k-points, cell with vacuum) on 16 vCPUs (AMD EPYC), summing to 16 min.", "r²SCAN+rVV10 relaxation in a fixed cell, 10 runs (cell with vacuum): from 47 s (64 atoms, 4 k-points, 9 steps) to 11 min (160 atoms, 6 k-points, 23 steps) on 16 vCPUs (AMD EPYC), summing to 33 min.", "r²SCAN+rVV10 single point with band energies, 7 runs: from 9 s (32 atoms, 18 k-points, bands at 1 k-point) to 6.1 min (160 atoms, 12 k-points, bands at 17 k-points, cell with vacuum) on 16 vCPUs (AMD EPYC), summing to 14 min.", "HSE06 single point with band energies (32 atoms, 36 k-points, bands at 4 k-points): 47 s on 32 vCPUs (AMD EPYC).", "HSE06 single point, 5 runs (cell with vacuum): from 87 s (64 atoms, 4 k-points) to 3.8 min (96 atoms, 4 k-points) on 16 vCPUs (AMD EPYC), summing to 10 min.", "Together these used 30 vCPU-hours.", "These runs were for 5 cuts of its faces together."]}}